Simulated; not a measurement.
{"formula": "Hg3BeSe4", "space_group": "I-42m", "property": "electronic permittivity and Born charges", "method": {"name": "HSE06 perturbation theory, with the ions held, on the structure from r²SCAN+rVV10", "program": "dft", "known_error": "In our tests of HSE06 on 19 crystals without moments, the electronic permittivity was typically 2% from the measured one, and at worst 35% too low."}, "notes": ["The structure's stability wasn't tested in HSE06.", "The values leave out spin–orbit coupling."], "caution": "Some of these results are doubtful; see the notes after them.", "values": {"electronic_permittivity": null, "refractive_index": null, "principal_refractive_indices": null, "birefringence": null, "reflectance_below_the_gap": null, "electronic_polarisability_Å3_per_formula_unit": null, "electronic_permittivity_tensor": null, "born_charges_e": null}, "structure": {"cell": {"a": 5.894, "c": 11.666}, "sites": [["Hg", "2a", 0, 0, 0], ["Hg", "4d", 0, 0.5, 0.25], ["Be", "2b", 0, 0, 0.5], ["Se", "8i", 0.2191, 0.2191, 0.3886]], "relaxed_in": "r²SCAN+rVV10", "starting_structure": "a calculated one from the Alexandria database"}, "ground_state": {"method": "r²SCAN+rVV10", "program": "dft", "energy_above_hull_meV_per_atom": 38, "magnetic_order": "none"}, "notes_on_the_results": {"notes": ["The numbers that follow are only as calculated, and are too unsure to count as results. The response to a field didn't converge with the k-points of our usual mesh, and no finer one was run.", "Electronic permittivity ε∞, with the ions held: 8.26 in the plane of a and b and 7.92 along c, with a mean of 8.14. Well below the gap and above the vibrations, the mean gives a refractive index of 2.854, and the birefringence is 0.060, with the lower index for a field along c.", "Born charges in e, as means over directions: Hg1 +2.83 (principal values +2.53, +2.98 and +2.98), Hg2 +2.88, Be +1.67, Se −2.56 (principal values −2.89, −2.49 and −2.32).", "Where the gap without exact exchange is narrow or closed, as it is here, HSE06's electronic permittivity can be far off.", "The remaining notes are on the crystal's structure and ground state.", "In r²SCAN+rVV10, a gap as narrow as this crystal's is often half the real one, or less."]}, "run_times": {"this_property": ["HSE06 single point (8 atoms, 36 k-points): 20 s on 16 vCPUs (AMD EPYC).", "HSE06 DFPT permittivity and Born charges with their ground state (8 atoms, 36 k-points): 12 min on 16 vCPUs (AMD EPYC).", "Together these used 3.4 vCPU-hours."]}}